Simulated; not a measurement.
{"formula": "Tl2CdInCl5", "space_group": "Immm", "property": "refractive index and optical absorption", "method": {"name": "r²SCAN+rVV10 by independent particles, moved to HSE06's gap, without excitons, local fields, phonons or spin–orbit coupling", "program": "dft", "known_error": "In our tests on 54 crystals with direct gaps over 1.2 eV, it missed the refractive index measured below the gap by 3% on average, while Abbe numbers were about a quarter too high, and absorption near the edge was often only half the measured."}, "notes": ["If p, d or f levels of Tl form a band edge, spin–orbit coupling mixes them, which can brighten a weak or forbidden transition, though not one that parity forbids, and can shrink the spread between polarisations.", "The onsets share the error of HSE06's gap. In our tests on 150 semiconductors to which it gave 1 to 4 eV, HSE06 missed the measured gap by 0.3 eV on average, and was up to about 1 eV too narrow in ionic ones.", "In our tests on five halides of Tl or Pb, HSE06's gap with the coupling was 0.4 to 1.0 eV narrower than the measured one.", "Coordinates of k are in the reciprocal axes of the conventional cell.", "The remaining notes are on the crystal's structure and ground state.", "Without spin–orbit coupling, the gap in r²SCAN+rVV10 of a halide of Tl or Pb is typically about 10% too narrow."], "caution": "Some of these results are doubtful; see the notes after them.", "values": {"refractive_index_at_long_wavelengths": 1.99, "electronic_permittivity": 3.96, "refractive_index_at_589_nm": 2.06, "refractive_index_at_589_nm_by_polarisation": {"along a": 2.05, "along b": 2.04, "along c": 2.09}, "birefringence_at_long_wavelengths": 0.046, "birefringence_at_589_nm": 0.051, "abbe_number": 20, "onset_of_direct_absorption_at_1_per_μm_eV": 4.2, "onset_above_band_gap_eV": 0.28, "onset_of_direct_absorption_at_10_per_μm_eV": 4.55, "direct_absorption_at_589_nm_per_μm": 0, "efficiency_of_an_ideal_solar_cell_0.5_μm_thick_by_direct_absorption_percent": 0.0}, "structure": {"cell": {"a": 5.013, "b": 7.207, "c": 15.152}, "sites": [["Tl", "4i", 0, 0, 0.2066], ["Cd", "2b", 0, 0.5, 0.5], ["In", "2d", 0.5, 0, 0.5], ["Cl", "2a", 0, 0, 0], ["Cl", "8l", 0, 0.2457, 0.3763]], "relaxed_in": "r²SCAN+rVV10", "starting_structure": "a calculated one from the Alexandria database"}, "ground_state": {"method": "r²SCAN+rVV10", "program": "dft", "energy_above_hull_meV_per_atom": 91, "magnetic_order": "none"}, "notes_on_the_results": {"notes": ["Every transition is moved up by 0.67 eV, which makes the least direct gap 4.18 eV, as in HSE06. The band gap in HSE06 is 3.92 eV, and without phonons nothing is absorbed between the two.", "The transition across r²SCAN+rVV10's least direct gap, at a point near k = (0, 0.54, 0.15), is weak: its Kane energy 2|p|²/m is 0.54 eV, as a mean over polarisations (0.00 along a, 1.6 along b and 0.00 along c). The first transition at that point whose mean Kane energy is 1 eV or more lies 0.97 eV higher.", "Some polarisation reaches 1 per μm at 4.18 eV, and at 4.46 eV all of them do, a spread of 0.27 eV. By axis, it is first reached at 4.46 eV along a, 4.18 eV along b and 4.37 eV along c.", "Up to 11 eV, the mean ε₂, smoothed by 0.1 eV, has a peak of 7.6 at 6.2 eV.", "Spin–orbit coupling, which is left out, narrows the least direct gap by 0.10 eV, and may move the onsets by as much."]}, "run_times": {"this_property": ["HSE06 single point with band energies (9 atoms, 32 k-points, bands at 7 k-points): 22 s on 16 vCPUs (Intel Xeon).", "r²SCAN+rVV10 single point with independent-particle optics (9 atoms, 64 k-points, 32-point k-mesh for the optics, 96 bands, k·p interpolation between the k-points): 42 s on 4 vCPUs (Intel Xeon).", "r²SCAN+rVV10 single point with independent-particle optics (9 atoms, 64 k-points, 1 k-point for the optics, 24 empty bands): 26 s on 4 vCPUs (Intel Xeon).", "Together these used 10 vCPU-minutes."]}}